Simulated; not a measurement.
{"formula": "Li2GeWO6", "space_group": "R3", "property": "Bader charges", "method": {"name": "r²SCAN, with Bader's analysis of the density", "program": "our DFT code", "known_error": "In our tests on over 100 crystals, our DFT code's and VASP's mean charges of an element differed by 0.01 e in the median, and by about 0.3 e at most, in perchlorates, where our DFT code's match a calculation with all the electrons."}, "notes": ["Sites are numbered by element in the order of the structure's list, and are given only where an element's atoms differ by 0.05 e or more.", "A Bader charge is not an oxidation state: in a salt it's usually smaller, and in an alloy it also counts how the atoms share the space.", "Our own script averages the atoms' charges, and gives any maximum of the density on a bond between two like atoms of a non-metal or metalloid to those atoms.", "The values leave out spin–orbit coupling.", "The remaining notes are on the crystal's structure and ground state.", "In a wide-gap oxide of Ti, V, Nb, Ta, Mo or W, the gap in r²SCAN is typically 0 to 15% below the measured edge of absorption, by our tests."], "structure": {"cell": {"a": 5.018, "c": 14.107}, "sites": [["Li", "3a", 0, 0, 0], ["Li", "3a", 0, 0, 0.2817], ["Ge", "3a", 0, 0, 0.4975], ["W", "3a", 0, 0, 0.7958], ["O", "9b", 0.0171, 0.6381, 0.0713], ["O", "9b", 0.0495, 0.3461, 0.5557]], "relaxed_in": "r²SCAN", "starting_structure": "a calculated one from the Open Quantum Materials Database"}, "values": {"mean_charges_e": {"Li": 0.92, "Ge": 2.52, "W": 3.12, "O": -1.24}, "charges_of_unlike_sites_e": {"O1": -1.2, "O2": -1.29}, "mean_basin_volumes_Å3": {"Li": 3.2, "Ge": 6.3, "W": 8.8, "O": 13.5}}, "ground_state": {"method": "r²SCAN", "program": "our DFT code", "energy_above_hull_meV_per_atom": 75, "magnetic_order": "none"}, "run_times": {"this_property": ["Our DFT code, r²SCAN single point with Bader charges (10 atoms, 432 k-points): 26 s on 4 vCPUs (Intel Xeon)."]}}